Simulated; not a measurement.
{"formula": "La2NiPd4Sb3", "space_group": "P-4m2", "property": "relaxed structure and formation energy", "method": {"name": "r²SCAN", "program": "dft", "known_error": "On magnetic metals in our tests, it missed measured formation enthalpies by 0.08 eV per atom and volumes by 2% on average. Its competing phases and elements may have used any of our builds. Put on one zero, their energies agreed within 0.13 meV per atom in nine of ten, but about one magnetic run in fifty ended in another state."}, "notes": ["A learned potential took the relaxation's first steps, and DFT finished it. No distortion of lower symmetry was looked for, except any that an order of spins or orbitals brings, so the crystal may be unstable against one.", "The values with spin–orbit coupling rest on a further run, with no atom moved and the spins started along c. All the others leave it out.", "The hull is built from a list of measured and predicted phases of these elements, in the same method. Most of those were relaxed by a learned potential and then loosely by DFT, which in a few left the potential's cell as it was.", "In our tests the cohesive energies of 22 transition metals missed by 0.4 eV per atom on average, and a compound carries its elements' errors in proportion.", "The states at the Fermi level are averaged over about 0.1 eV.", "A label such as Pd1 counts that element's sites, in the structure's order.", "Our list of phases has no other structure of this formula, so none was compared.", "r²SCAN can give a metal moments that are too large, or that the real one lacks, and can choose the wrong order."], "caution": "Some of these results are doubtful; see the notes after them.", "structure": {"cell": {"a": 4.541, "c": 10.468}, "sites": [["La", "2g", 0, 0.5, 0.247], ["Ni", "1a", 0, 0, 0], ["Pd", "1c", 0.5, 0.5, 0.5], ["Pd", "1d", 0, 0, 0.5], ["Pd", "2g", 0, 0.5, 0.8834], ["Sb", "1b", 0.5, 0.5, 0], ["Sb", "2g", 0, 0.5, 0.6352]], "relaxed_in": "r²SCAN", "before_relaxation": {"source": "a calculated one from the Alexandria database", "space_group": "P-4m2", "cell": {"a": 4.514, "c": 10.704}, "sites": [["La", "2g", 0, 0.5, 0.2428], ["Ni", "1a", 0, 0, 0], ["Pd", "1c", 0.5, 0.5, 0.5], ["Pd", "1d", 0, 0, 0.5], ["Pd", "2g", 0, 0.5, 0.8782], ["Sb", "1b", 0.5, 0.5, 0], ["Sb", "2g", 0, 0.5, 0.6356]]}}, "values": {"formation_energy_eV_per_atom": -0.837, "energy_above_hull_meV_per_atom": 73, "cohesive_energy_eV_per_atom": 4.49, "band_gap_eV": 0.0, "states_at_fermi_level_per_eV_per_atom": 0.57, "unenhanced_sommerfeld_coefficient_mJ_per_K2_per_mol_of_atoms": 1.34, "density_g_per_cm3": 8.67, "volume_Å3_per_atom": 21.59, "magnetic_order": "antiferromagnetic", "kind_of_order_is_decided_in_this_method": false, "net_moment_μB_per_formula_unit": 0.0, "formation_energy_with_spin_orbit_eV_per_atom": -0.833, "band_gap_with_spin_orbit_eV": 0.0, "states_at_fermi_level_with_spin_orbit_per_eV_per_atom": 0.57, "dimensions_of_bonding": 3, "is_polar": false, "nearest_neighbours_Å": {"Ni–Pd": 2.58, "Pd–Sb": 2.58, "La–Sb": 3.44}, "neighbours": {"La": "6 Sb at 3.44 Å, 2 Ni at 3.44 Å and 8 Pd at 3.49 Å [1 more Sb at 4.06 Å]", "Ni": "4 Pd at 2.58 Å, 4 Sb at 3.21 Å and 4 La at 3.44 Å", "Pd1 and Pd2": "4 Sb at 2.68 Å, 4 Pd at 3.21 Å and 4 La at 3.49 Å", "Pd3": "2 Ni at 2.58 Å, 3 Sb (2 at 2.58 and 1 at 2.60 Å) and 4 La at 3.49 Å", "Sb1": "4 Pd at 2.58 Å, 4 Ni at 3.21 Å and 4 La at 3.44 Å", "Sb2": "5 Pd (1 at 2.60 and 4 at 2.68 Å) and 4 La at 3.44 Å [1 more La at 4.06 Å]"}, "lowest_mixture_of_other_formulas": [{"formula": "LaPd3Sb2", "space_group": "C2/m", "share_of_atoms": 0.6, "formation_energy_eV_per_atom": -0.881, "structure_is_from": "Alexandria"}, {"formula": "LaPdSb", "space_group": "P6_3/mmc", "share_of_atoms": 0.3, "formation_energy_eV_per_atom": -1.268, "structure_is_from": "the Materials Project"}, {"formula": "Ni", "share_of_atoms": 0.1}], "energy_above_that_mixture_meV_per_atom": 73}, "notes_on_the_results": {"notes": ["The formation energy is relative to double hcp La, ferromagnetic fcc Ni, fcc Pd (ferromagnetic in r²SCAN, unlike the real metal; the moments lower that metal by about 10 meV per Pd atom) and rhombohedral Sb.", "The magnetic order is undecided, since the lowest states are too close to rank with confidence."]}, "run_times": {"relaxation_and_ground_state": ["The learned potential PET-OMat, first guess at the structure, which DFT may not use (10 atoms): 10 s on 4 vCPUs (AMD EPYC).", "r²SCAN single point, 8 runs: from 20 s (10 atoms, 144 k-points, light settings) to 98 s (10 atoms, 384 k-points, spin-polarised) on 4 vCPUs (AMD EPYC), summing to 7.7 min.", "r²SCAN single point, 6 runs (spin-polarised): from 20 s (10 atoms, 512 k-points) to 2.1 min (40 atoms, 64 k-points, light settings) on 16 vCPUs (AMD EPYC), summing to 6.2 min.", "r²SCAN relaxation, 3 runs (spin-polarised): from 34 s (10 atoms, 196 k-points, 5 steps) to 85 s (20 atoms, 84 k-points, 5 steps) on 16 vCPUs (AMD EPYC), summing to 2.6 min.", "r²SCAN single point with band energies (20 atoms, 256 k-points, bands at 75 k-points, spin-polarised): 1.9 min on 16 vCPUs (AMD EPYC).", "r²SCAN single point with density of states (20 atoms, 50 k-points, 400-point k-mesh for the density of states, spin-polarised): 50 s on 16 vCPUs (AMD EPYC).", "r²SCAN+SOC single point with density of states (20 atoms, 50 k-points, 400-point k-mesh for the density of states): 98 s on 16 vCPUs (AMD EPYC).", "Together these used 4.0 vCPU-hours."]}}